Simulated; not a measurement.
{"material": "amorphous Tm₂O₃ on Ge", "family": "amorphous insulators on silicon, germanium and other cubic channels", "design": {"channel": "Ge", "host": "Tm", "guest": null, "share": 0.4, "nitrogen": 0}, "what": "one periodic stack of amorphous Tm₂O₃ and Ge(001), with two interfaces", "formula": "Tm48Ge88O88", "method": "A stack is periodic, with two abrupt interfaces on Ge(001), and has no native oxide, interlayer, hydrogen or fixed charge. The insulator has just enough extra anions to take the electrons of the faces' cut bonds. The insulator was melted and quenched between the faces by the learned potential PET-MAD, with every mass set to 25 u, under restraints that keep the channel whole, its back bonds free of anions, the anions apart and the film unpolarised. Then r²SCAN relaxed it for up to about eight steps at one k-point, with the channel's inner planes held, and lined up the two sides by the potentials at their atoms. The insulator's edges are medians over 6 cells of the glass alone, which PET-MAD quenched and r²SCAN relaxed. They are from PBE0 with 1/ε∞ of exact exchange, in one snapshot of PET-MAD's zero-point and 300 K vibrations. The channel's edges are HSE06's at r²SCAN's lattice, with the valence edge raised as spin–orbit coupling raises r²SCAN's. The code is our DFT code, but for the channel's lattice and spin–orbit shift and the glass's ε∞, which are VASP's.", "check_against_measurements": {"summary": "This method failed its check, against internal photoemission from one group on 12 channels and photoemission from seven groups on silicon. Between channels, a change in the insulator's conduction edge over the channel's valence edge was 0.68 eV off (root mean square), where 0.5 was allowed and predicting no change gives 0.70. A change of insulator was 0.69 eV off for electrons, against 0.64, and 0.87 for holes, against 0.92. Without silica, both were about twice as far off as predicting no change. Against internal photoemission, the conduction edges of insulators other than silica lay 0.5 eV too low on silicon, on average, and 0.5 eV too high on germanium. Barriers for holes were 0.7 eV too high on average, and Al₂O₃'s and HfO₂'s on silicon 0.9 to 2.3 eV too high. Nine of the alloy channels weren't compared, SiGe among them. The channel's gap, which the barrier for electrons subtracts, is unchecked, as are the density, the permittivity and the bonds.", "properties": {}}, "known_limit": "Where our DFT code holds a lanthanide's 4f shell in the core, it uses pslibrary's PAW files with an added f projector. That projector was set by agreement with VASP, so a repeat in VASP isn't wholly independent.", "caveats": ["The potential feels no long-range field, and it sets where the ions near the interface end up, and so the interface's dipole. Melting eight pairs again in r²SCAN moved their mean barriers by up to 0.7 eV, and the standard errors leave that out.", "A stack has a gap if r²SCAN gives it over 0.3 eV at its one k-point. The others are averaged in, and the mean is unsound if they are the majority.", "The learned potential treated Tm as Lu. DFT has Tm with its 4f shell in the core, so the edges leave out any 4f levels.", "By our own rule, a cell is partly crystallised if its cations' strongest Bragg peak is over half a perfect crystal's. Glassy ones have 0.15 to 0.4 of it, and some lie between.", "The hybrid's gaps of these glasses can miss those of real films by about 2 eV either way. Silica's is 9.9 eV against a measured 8.9 (Afanas'ev and Stesmans, 2000)."], "this_stack": {"electron_barrier_ev": 2.431, "hole_barrier_ev": 2.607, "r2scan_gap_at_one_k_point_ev": 0.719}, "mean_of_all_stacks": {"electron_barrier_ev": 2.851, "hole_barrier_ev": 2.188, "percent_with_a_gap": 70.0}, "partly_crystallised": false, "strongest_bragg_peak_of_the_cations": 0.403, "mean_atom_of_the_channel_faces": {"bonds_to_insulator_anions": 2.062, "bonds_to_insulator_cations": 0.0, "bonds_along_the_face": 0.0, "share_with_under_four_bonds": 0.0}, "largest_force_left_ev_angstrom": 0.075, "quench_ps": 13.8, "structure_from_learned_potential": {"lattice_angstrom": [[11.361, 0.0, 0.0], [0.0, 11.361, 0.0], [0.0, 0.0, 31.48]], "sites_fractional": [["Ge", 0.0406, 0.0303, 0.4632], ["Ge", 0.2479, 0.2409, 0.4511], ["Ge", 0.9833, 0.4853, 0.4523], ["Ge", 0.2732, 0.7639, 0.4444], ["Ge", 0.4923, 0.9739, 0.4514], ["Ge", 0.7753, 0.2626, 0.462], ["Ge", 0.527, 0.5353, 0.4581], ["Ge", 0.7466, 0.7389, 0.4442], ["Ge", 0.1258, 0.373, 0.4076], ["Ge", 0.381, 0.12, 0.408], ["Ge", 0.1253, 0.8863, 0.4091], ["Ge", 0.3861, 0.6212, 0.4041], ["Ge", 0.6285, 0.3729, 0.415], ["Ge", 0.8865, 0.1262, 0.4139], ["Ge", 0.6273, 0.874, 0.4031], ["Ge", 0.8795, 0.6194, 0.4033], ["Ge", 0.9996, 0.2494, 0.3627], ["Ge", 0.2519, 0.0027, 0.3616], ["Ge", 0.0041, 0.7538, 0.3626], ["Ge", 0.2506, 0.4983, 0.3622], ["Ge", 0.5039, 0.2522, 0.3648], ["Ge", 0.7575, 0.0056, 0.364], ["Ge", 0.5023, 0.7513, 0.359], ["Ge", 0.7466, 0.4943, 0.3625], ["Ge", 0.125, 0.125, 0.3158], ["Ge", 0.375, 0.375, 0.3158], ["Ge", 0.125, 0.625, 0.3158], ["Ge", 0.375, 0.875, 0.3158], ["Ge", 0.625, 0.125, 0.3158], ["Ge", 0.875, 0.375, 0.3158], ["Ge", 0.625, 0.625, 0.3158], ["Ge", 0.875, 0.875, 0.3158], ["Ge", 0.0, 0.0, 0.2707], ["Ge", 0.25, 0.25, 0.2707], ["Ge", 0.0, 0.5, 0.2707], ["Ge", 0.25, 0.75, 0.2707], ["Ge", 0.5, 0.0, 0.2707], ["Ge", 0.75, 0.25, 0.2707], ["Ge", 0.5, 0.5, 0.2707], ["Ge", 0.75, 0.75, 0.2707], ["Ge", 0.125, 0.375, 0.2256], ["Ge", 0.375, 0.125, 0.2256], ["Ge", 0.125, 0.875, 0.2256], ["Ge", 0.375, 0.625, 0.2256], ["Ge", 0.625, 0.375, 0.2256], ["Ge", 0.875, 0.125, 0.2256], ["Ge", 0.625, 0.875, 0.2256], ["Ge", 0.875, 0.625, 0.2256], ["Ge", 0.0, 0.25, 0.1804], ["Ge", 0.25, 0.0, 0.1804], ["Ge", 0.0, 0.75, 0.1804], ["Ge", 0.25, 0.5, 0.1804], ["Ge", 0.5, 0.25, 0.1804], ["Ge", 0.75, 0.0, 0.1804], ["Ge", 0.5, 0.75, 0.1804], ["Ge", 0.75, 0.5, 0.1804], ["Ge", 0.125, 0.125, 0.1353], ["Ge", 0.375, 0.375, 0.1353], ["Ge", 0.125, 0.625, 0.1353], ["Ge", 0.375, 0.875, 0.1353], ["Ge", 0.625, 0.125, 0.1353], ["Ge", 0.875, 0.375, 0.1353], ["Ge", 0.625, 0.625, 0.1353], ["Ge", 0.875, 0.875, 0.1353], ["Ge", 0.9913, 0.0064, 0.0908], ["Ge", 0.2438, 0.2539, 0.0922], ["Ge", 0.9941, 0.5052, 0.0882], ["Ge", 0.2466, 0.7533, 0.0912], ["Ge", 0.5055, 0.9918, 0.088], ["Ge", 0.7578, 0.2434, 0.0877], ["Ge", 0.5026, 0.4996, 0.0915], ["Ge", 0.7529, 0.7469, 0.0882], ["Ge", 0.1217, 0.3774, 0.0451], ["Ge", 0.3626, 0.1173, 0.0518], ["Ge", 0.1068, 0.8709, 0.0496], ["Ge", 0.3765, 0.6298, 0.0496], ["Ge", 0.6313, 0.374, 0.0474], ["Ge", 0.8741, 0.1162, 0.0371], ["Ge", 0.6282, 0.8632, 0.0384], ["Ge", 0.8552, 0.6083, 0.0398], ["Ge", 0.0251, 0.2356, 0.9965], ["Ge", 0.2171, 0.0095, 0.0083], ["Ge", 0.9789, 0.7583, 0.0019], ["Ge", 0.2678, 0.4959, 0.0042], ["Ge", 0.4699, 0.2687, 0.0143], ["Ge", 0.7691, 0.9653, 0.9891], ["Ge", 0.5113, 0.7116, 0.9971], ["Ge", 0.7012, 0.4827, 0.9832], ["O", 0.287, 0.8075, 0.8744], ["O", 0.3996, 0.3755, 0.7935], ["O", 0.0107, 0.2473, 0.5463], ["O", 0.8403, 0.6437, 0.5577], ["Tm", 0.519, 0.986, 0.5631], ["O", 0.9964, 0.3876, 0.6974], ["Tm", 0.4109, 0.7401, 0.5296], ["O", 0.9678, 0.1318, 0.7903], ["O", 0.6177, 0.9022, 0.8531], ["O", 0.4285, 0.7543, 0.954], ["Tm", 0.3127, 0.2556, 0.8369], ["O", 0.4818, 0.5515, 0.5116], ["O", 0.9319, 0.3674, 0.788], ["O", 0.6714, 0.3265, 0.7741], ["Tm", 0.4678, 0.418, 0.9234], ["Tm", 0.1724, 0.5984, 0.5454], ["Tm", 0.5601, 0.4178, 0.8257], ["O", 0.9593, 0.931, 0.8531], ["Tm", 0.9142, 0.6529, 0.9129], ["O", 0.3964, 0.8494, 0.4668], ["O", 0.0574, 0.7196, 0.954], ["O", 0.2616, 0.9453, 0.9601], ["Tm", 0.4141, 0.9434, 0.8565], ["O", 0.5118, 0.6447, 0.688], ["O", 0.9295, 0.6102, 0.7738], ["Tm", 0.6902, 0.241, 0.5729], ["O", 0.6822, 0.3134, 0.6534], ["Tm", 0.1034, 0.037, 0.8258], ["O", 0.8326, 0.2014, 0.716], ["O", 0.2106, 0.5337, 0.6798], ["O", 0.4345, 0.8842, 0.7365], ["O", 0.7363, 0.1996, 0.51], ["Tm", 0.8085, 0.7412, 0.713], ["O", 0.4316, 0.0592, 0.8025], ["O", 0.2695, 0.2601, 0.6123], ["O", 0.2457, 0.0845, 0.8699], ["O", 0.6573, 0.6287, 0.4717], ["Tm", 0.3184, 0.4241, 0.734], ["O", 0.8923, 0.903, 0.5849], ["O", 0.9437, 0.467, 0.6198], ["O", 0.1179, 0.0529, 0.7156], ["Tm", 0.3219, 0.6882, 0.6832], ["Tm", 0.9168, 0.6571, 0.6191], ["O", 0.8735, 0.9358, 0.6884], ["O", 0.4069, 0.8223, 0.6434], ["Tm", 0.6103, 0.7, 0.8519], ["O", 0.6026, 0.9404, 0.6243], ["O", 0.0097, 0.9759, 0.5142], ["O", 0.2371, 0.7014, 0.494], ["O", 0.7499, 0.552, 0.7115], ["Tm", 0.268, 0.7401, 0.8094], ["O", 0.6624, 0.3645, 0.943], ["Tm", 0.7826, 0.4917, 0.7746], ["O", 0.2082, 0.1728, 0.7875], ["O", 0.871, 0.8489, 0.9737], ["O", 0.3307, 0.6395, 0.7514], ["O", 0.6772, 0.8112, 0.7546], ["Tm", 0.6656, 0.58, 0.5461], ["Tm", 0.9483, 0.7671, 0.8163], ["O", 0.983, 0.4956, 0.8887], ["O", 0.1442, 0.4327, 0.5727], ["O", 0.2202, 0.2882, 0.6989], ["O", 0.5775, 0.7702, 0.5577], ["Tm", 0.0496, 0.8793, 0.7027], ["Tm", 0.1422, 0.403, 0.9148], ["Tm", 0.9821, 0.0797, 0.5755], ["Tm", 0.875, 0.293, 0.6564], ["Tm", 0.9345, 0.7995, 0.5331], ["O", 0.8131, 0.5319, 0.9472], ["O", 0.5228, 0.1666, 0.5911], ["O", 0.0246, 0.5434, 0.5026], ["Tm", 0.4917, 0.9593, 0.6791], ["O", 0.6211, 0.0549, 0.7203], ["O", 0.4613, 0.7749, 0.8157], ["O", 0.0692, 0.7217, 0.5798], ["O", 0.7596, 0.4133, 0.8455], ["O", 0.3038, 0.3077, 0.9137], ["Tm", 0.8544, 0.0327, 0.7472], ["O", 0.3586, 0.9077, 0.5586], ["O", 0.5796, 0.5798, 0.9741], ["O", 0.3902, 0.3968, 0.9937], ["O", 0.1027, 0.6702, 0.8318], ["O", 0.6231, 0.5869, 0.7965], ["O", 0.7469, 0.4101, 0.5583], ["Tm", 0.5719, 0.7408, 0.6241], ["Tm", 0.3001, 0.0362, 0.7519], ["Tm", 0.5859, 0.9613, 0.7813], ["O", 0.195, 0.8159, 0.6716], ["O", 0.8786, 0.3823, 0.4768], ["O", 0.512, 0.292, 0.8739], ["Tm", 0.7828, 0.9554, 0.6321], ["O", 0.4811, 0.3649, 0.6938], ["Tm", 0.1824, 0.1234, 0.657], ["O", 0.4852, 0.2069, 0.9638], ["O", 0.7841, 0.1854, 0.879], ["O", 0.5988, 0.5601, 0.6087], ["O", 0.244, 0.5432, 0.9502], ["Tm", 0.6085, 0.1683, 0.9148], ["O", 0.8165, 0.1374, 0.6081], ["O", 0.8081, 0.7212, 0.8634], ["O", 0.7553, 0.7525, 0.6474], ["O", 0.4701, 0.0498, 0.9054], ["O", 0.1547, 0.1345, 0.4793], ["O", 0.1488, 0.4457, 0.7644], ["O", 0.0357, 0.2188, 0.6355], ["Tm", 0.4302, 0.2455, 0.6421], ["Tm", 0.1955, 0.2678, 0.5486], ["Tm", 0.0476, 0.5496, 0.7193], ["O", 0.1493, 0.139, 0.9824], ["Tm", 0.132, 0.39, 0.6415], ["O", 0.3118, 0.6724, 0.5809], ["Tm", 0.0503, 0.487, 0.8202], ["O", 0.5487, 0.0182, 0.4993], ["O", 0.3719, 0.0975, 0.6794], ["O", 0.9971, 0.3054, 0.9469], ["Tm", 0.7843, 0.9859, 0.8679], ["Tm", 0.3164, 0.1235, 0.93], ["O", 0.2066, 0.9099, 0.7909], ["O", 0.7294, 0.021, 0.9392], ["O", 0.521, 0.5448, 0.8775], ["O", 0.9782, 0.6981, 0.6849], ["Tm", 0.5186, 0.7018, 0.754], ["Tm", 0.253, 0.7621, 0.9352], ["Tm", 0.6455, 0.2374, 0.716], ["Tm", 0.6147, 0.4912, 0.6692], ["Tm", 0.831, 0.3707, 0.9049], ["Tm", 0.934, 0.4219, 0.5497], ["O", 0.2961, 0.3172, 0.4959], ["O", 0.9445, 0.8603, 0.7596], ["O", 0.7425, 0.0563, 0.8023], ["O", 0.1353, 0.0077, 0.6068], ["Tm", 0.068, 0.2627, 0.7481], ["O", 0.8228, 0.8168, 0.4819], ["Tm", 0.234, 0.8418, 0.6035], ["Tm", 0.8099, 0.2396, 0.8121], ["O", 0.1629, 0.3676, 0.851]]}, "structure_after_r2scan": {"lattice_angstrom": [[11.361, 0.0, 0.0], [0.0, 11.361, 0.0], [0.0, 0.0, 31.48]], "sites_fractional": [["Ge", 0.0335, 0.031, 0.4587], ["Ge", 0.2434, 0.2415, 0.4494], ["Ge", 0.9824, 0.4885, 0.4498], ["Ge", 0.2703, 0.7656, 0.4409], ["Ge", 0.4906, 0.977, 0.4487], ["Ge", 0.7749, 0.2683, 0.4592], ["Ge", 0.5282, 0.5405, 0.4548], ["Ge", 0.7482, 0.7403, 0.4408], ["Ge", 0.1253, 0.3754, 0.4066], ["Ge", 0.3794, 0.1241, 0.4071], ["Ge", 0.1219, 0.8865, 0.4075], ["Ge", 0.3851, 0.6242, 0.4022], ["Ge", 0.6273, 0.3756, 0.4139], ["Ge", 0.8828, 0.1305, 0.4121], ["Ge", 0.6272, 0.8768, 0.402], ["Ge", 0.8793, 0.6204, 0.4008], ["Ge", 0.0001, 0.2506, 0.3615], ["Ge", 0.2518, 0.0031, 0.3609], ["Ge", 0.0045, 0.7537, 0.3607], ["Ge", 0.2512, 0.4987, 0.3609], ["Ge", 0.5041, 0.2532, 0.3634], ["Ge", 0.7576, 0.0063, 0.3623], ["Ge", 0.5032, 0.7529, 0.3579], ["Ge", 0.746, 0.494, 0.3612], ["Ge", 0.125, 0.125, 0.3158], ["Ge", 0.375, 0.375, 0.3158], ["Ge", 0.125, 0.625, 0.3158], ["Ge", 0.375, 0.875, 0.3158], ["Ge", 0.625, 0.125, 0.3158], ["Ge", 0.875, 0.375, 0.3158], ["Ge", 0.625, 0.625, 0.3158], ["Ge", 0.875, 0.875, 0.3158], ["Ge", 0.0, 0.0, 0.2707], ["Ge", 0.25, 0.25, 0.2707], ["Ge", 0.0, 0.5, 0.2707], ["Ge", 0.25, 0.75, 0.2707], ["Ge", 0.5, 0.0, 0.2707], ["Ge", 0.75, 0.25, 0.2707], ["Ge", 0.5, 0.5, 0.2707], ["Ge", 0.75, 0.75, 0.2707], ["Ge", 0.125, 0.375, 0.2256], ["Ge", 0.375, 0.125, 0.2256], ["Ge", 0.125, 0.875, 0.2256], ["Ge", 0.375, 0.625, 0.2256], ["Ge", 0.625, 0.375, 0.2256], ["Ge", 0.875, 0.125, 0.2256], ["Ge", 0.625, 0.875, 0.2256], ["Ge", 0.875, 0.625, 0.2256], ["Ge", 0.0, 0.25, 0.1804], ["Ge", 0.25, 0.0, 0.1804], ["Ge", 0.0, 0.75, 0.1804], ["Ge", 0.25, 0.5, 0.1804], ["Ge", 0.5, 0.25, 0.1804], ["Ge", 0.75, 0.0, 0.1804], ["Ge", 0.5, 0.75, 0.1804], ["Ge", 0.75, 0.5, 0.1804], ["Ge", 0.125, 0.125, 0.1353], ["Ge", 0.375, 0.375, 0.1353], ["Ge", 0.125, 0.625, 0.1353], ["Ge", 0.375, 0.875, 0.1353], ["Ge", 0.625, 0.125, 0.1353], ["Ge", 0.875, 0.375, 0.1353], ["Ge", 0.625, 0.625, 0.1353], ["Ge", 0.875, 0.875, 0.1353], ["Ge", 0.9902, 0.0071, 0.0909], ["Ge", 0.2436, 0.2535, 0.0916], ["Ge", 0.9933, 0.5051, 0.0883], ["Ge", 0.2458, 0.7549, 0.0917], ["Ge", 0.5033, 0.9932, 0.0879], ["Ge", 0.7553, 0.2451, 0.088], ["Ge", 0.5001, 0.5021, 0.0914], ["Ge", 0.752, 0.7471, 0.0878], ["Ge", 0.1194, 0.3772, 0.044], ["Ge", 0.3594, 0.1151, 0.0498], ["Ge", 0.1054, 0.8705, 0.0496], ["Ge", 0.3739, 0.6333, 0.0488], ["Ge", 0.627, 0.3751, 0.047], ["Ge", 0.8714, 0.1166, 0.0367], ["Ge", 0.6243, 0.8623, 0.0379], ["Ge", 0.8542, 0.6069, 0.0393], ["Ge", 0.0219, 0.2349, 0.9961], ["Ge", 0.2117, 0.0074, 0.0069], ["Ge", 0.9766, 0.7582, 0.0021], ["Ge", 0.2649, 0.499, 0.0044], ["Ge", 0.4648, 0.2704, 0.0142], ["Ge", 0.7669, 0.9626, 0.9893], ["Ge", 0.5053, 0.7136, 0.9948], ["Ge", 0.6957, 0.4857, 0.9832], ["O", 0.279, 0.8067, 0.8723], ["O", 0.3916, 0.3718, 0.7929], ["O", 0.0078, 0.2503, 0.5415], ["O", 0.842, 0.6472, 0.5559], ["Tm", 0.5182, 0.9881, 0.5621], ["O", 0.9875, 0.3868, 0.6955], ["Tm", 0.4123, 0.7478, 0.5247], ["O", 0.954, 0.1257, 0.787], ["O", 0.6091, 0.9002, 0.8553], ["O", 0.4295, 0.7585, 0.9502], ["Tm", 0.2996, 0.2575, 0.8369], ["O", 0.4822, 0.5576, 0.5077], ["O", 0.9231, 0.3648, 0.7877], ["O", 0.6638, 0.3257, 0.7749], ["Tm", 0.4586, 0.4173, 0.9247], ["Tm", 0.1779, 0.5975, 0.5432], ["Tm", 0.5509, 0.4157, 0.8261], ["O", 0.954, 0.9311, 0.8533], ["Tm", 0.9056, 0.6606, 0.9141], ["O", 0.3946, 0.8519, 0.4612], ["O", 0.056, 0.7206, 0.9542], ["O", 0.2557, 0.9437, 0.9585], ["Tm", 0.4056, 0.9451, 0.86], ["O", 0.4939, 0.6451, 0.6843], ["O", 0.9211, 0.6088, 0.7741], ["Tm", 0.6859, 0.246, 0.5703], ["O", 0.6694, 0.3133, 0.6492], ["Tm", 0.0913, 0.0391, 0.825], ["O", 0.8186, 0.2055, 0.7131], ["O", 0.2016, 0.5428, 0.6808], ["O", 0.3891, 0.8666, 0.7315], ["O", 0.7316, 0.2041, 0.5061], ["Tm", 0.7965, 0.7417, 0.7117], ["O", 0.4152, 0.0424, 0.8012], ["O", 0.2713, 0.2687, 0.6133], ["O", 0.2439, 0.0828, 0.8696], ["O", 0.66, 0.6296, 0.4679], ["Tm", 0.3092, 0.4277, 0.7328], ["O", 0.8978, 0.903, 0.5828], ["O", 0.9426, 0.4738, 0.618], ["O", 0.1134, 0.0606, 0.7131], ["Tm", 0.3088, 0.7121, 0.6865], ["Tm", 0.9194, 0.6649, 0.618], ["O", 0.8769, 0.9448, 0.686], ["O", 0.3963, 0.8309, 0.6413], ["Tm", 0.5994, 0.6988, 0.8541], ["O", 0.5974, 0.9439, 0.6256], ["O", 0.0016, 0.9795, 0.5097], ["O", 0.2361, 0.7043, 0.4905], ["O", 0.7273, 0.5576, 0.7137], ["Tm", 0.2626, 0.7472, 0.8054], ["O", 0.6601, 0.3649, 0.944], ["Tm", 0.775, 0.4912, 0.776], ["O", 0.1967, 0.1708, 0.7876], ["O", 0.8668, 0.8452, 0.9728], ["O", 0.324, 0.6321, 0.7527], ["O", 0.6415, 0.8248, 0.7398], ["Tm", 0.6669, 0.585, 0.5445], ["Tm", 0.9437, 0.7682, 0.8156], ["O", 0.9769, 0.5031, 0.8891], ["O", 0.1411, 0.4318, 0.5707], ["O", 0.2109, 0.2902, 0.6973], ["O", 0.5769, 0.7759, 0.5556], ["Tm", 0.0439, 0.8836, 0.7094], ["Tm", 0.1335, 0.4074, 0.9161], ["Tm", 0.9789, 0.0843, 0.5719], ["Tm", 0.8679, 0.2917, 0.6539], ["Tm", 0.9389, 0.799, 0.5302], ["O", 0.8025, 0.5383, 0.9458], ["O", 0.5176, 0.1708, 0.5859], ["O", 0.0257, 0.5478, 0.4994], ["Tm", 0.4922, 0.9531, 0.6832], ["O", 0.6137, 0.0611, 0.7253], ["O", 0.4613, 0.7803, 0.8124], ["O", 0.0725, 0.7231, 0.5764], ["O", 0.7516, 0.4132, 0.8457], ["O", 0.2944, 0.3107, 0.9136], ["Tm", 0.826, 0.0347, 0.7442], ["O", 0.3582, 0.9128, 0.5538], ["O", 0.572, 0.5806, 0.973], ["O", 0.3864, 0.4006, 0.9948], ["O", 0.1022, 0.6694, 0.8271], ["O", 0.6183, 0.5903, 0.7983], ["O", 0.7474, 0.4144, 0.5549], ["Tm", 0.5597, 0.7435, 0.6221], ["Tm", 0.2855, 0.0348, 0.7492], ["Tm", 0.5761, 0.9543, 0.7856], ["O", 0.1745, 0.8332, 0.6664], ["O", 0.8772, 0.3871, 0.4734], ["O", 0.5052, 0.2913, 0.8745], ["Tm", 0.7823, 0.9519, 0.6298], ["O", 0.4756, 0.3666, 0.6938], ["Tm", 0.1808, 0.1259, 0.654], ["O", 0.4774, 0.2185, 0.9622], ["O", 0.781, 0.1857, 0.8801], ["O", 0.5945, 0.5639, 0.6059], ["O", 0.2451, 0.546, 0.9499], ["Tm", 0.6054, 0.1713, 0.9157], ["O", 0.8114, 0.1379, 0.6044], ["O", 0.8013, 0.7275, 0.8631], ["O", 0.7514, 0.7541, 0.6447], ["O", 0.4661, 0.0525, 0.9077], ["O", 0.1493, 0.1311, 0.473], ["O", 0.1393, 0.4402, 0.7637], ["O", 0.0321, 0.222, 0.6316], ["Tm", 0.4345, 0.245, 0.6405], ["Tm", 0.193, 0.2615, 0.5499], ["Tm", 0.0381, 0.5482, 0.719], ["O", 0.1421, 0.1359, 0.9806], ["Tm", 0.1289, 0.3952, 0.641], ["O", 0.3151, 0.681, 0.5759], ["Tm", 0.0434, 0.4859, 0.8196], ["O", 0.5475, 0.0149, 0.4971], ["O", 0.3748, 0.0972, 0.6787], ["O", 0.9903, 0.3053, 0.9467], ["Tm", 0.7783, 0.9819, 0.8694], ["Tm", 0.3104, 0.1277, 0.931], ["O", 0.1677, 0.9042, 0.7829], ["O", 0.7234, 0.0182, 0.9399], ["O", 0.5069, 0.5431, 0.8771], ["O", 0.97, 0.7011, 0.6862], ["Tm", 0.5121, 0.6902, 0.7523], ["Tm", 0.249, 0.7602, 0.9341], ["Tm", 0.632, 0.2441, 0.7161], ["Tm", 0.6041, 0.4945, 0.6668], ["Tm", 0.8252, 0.3745, 0.9049], ["Tm", 0.9358, 0.4271, 0.548], ["O", 0.2892, 0.3125, 0.4954], ["O", 0.9038, 0.8564, 0.7594], ["O", 0.7311, 0.0516, 0.8055], ["O", 0.1491, 0.031, 0.5953], ["Tm", 0.0578, 0.2595, 0.7459], ["O", 0.8294, 0.816, 0.4775], ["Tm", 0.2311, 0.8499, 0.5995], ["Tm", 0.8022, 0.2363, 0.813], ["O", 0.1481, 0.3623, 0.8524]]}, "definitions": "The barrier for holes is the channel's valence edge less the insulator's, and that for electrons is the insulator's conduction edge less the channel's. By our own rule, the glass's valence edge passes over one filled level for every 20 anions, which in oxides usually puts it 0.2 to 0.7 eV under the highest, and with nitrogen can put it further. Its conduction edge passes over up to as many empty levels that are spread over fewer than ten atoms.", "run_times": ["r²SCAN and HSE06 on the channel's crystal in our DFT code (8 atoms): 44 s on 16 vCPUs (Intel Xeon).", "melt, quench and vibrations of the glass with PET-MAD, 6 runs (100 atoms): 1,040 to 2,305 s each on 4 vCPUs (AMD EPYC, Intel Xeon).", "r²SCAN relaxation of the glass in our DFT code, 6 runs (100 atoms): 101 to 878 s each on 16 vCPUs (AMD EPYC, Intel Xeon).", "levels of the glass in our DFT code, once with HSE06 and twice with dielectric-dependent PBE0, 6 runs (100 atoms): 205 to 472 s each on 16 vCPUs (AMD EPYC, Intel Xeon).", "melt and quench of the insulator on the channel with PET-MAD, 10 runs (224 atoms): 581 to 1,206 s each on 16 vCPUs (Intel Xeon).", "r²SCAN relaxation of the stack in our DFT code, 10 runs (224 atoms): 306 to 736 s each on 16 vCPUs (AMD EPYC, Intel Xeon)."]}